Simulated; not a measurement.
{"title": "A matched pair for the selective deposition of HfO₂: Hf(NEtMe)₄, with no inhibitor, on F-covered TiN and on SiO₂", "precursor": "Hf(NEtMe)₄ [tetrakis(ethylmethylamido)hafnium]", "series": ["Selective deposition: Hf(NEtMe)₄ [tetrakis(ethylmethylamido)hafnium], with no inhibitor, on two surfaces. The first is each member in turn, and the second is amorphous SiO₂ with 4.1 OH per nm²", "Selective deposition: each precursor, with no inhibitor, on two surfaces. The first is TiN(111), with a full layer of F in the places of the next N, and the second is amorphous SiO₂ with 4.1 OH per nm²"], "method": "Plane-wave PAW DFT, on periodic slabs. Learned potentials quenched any glass and proposed the poses and paths, and r²SCAN+rVV10 refined the lowest, so it gives the structures, bond lengths and charges. The other functionals' energies are single points on those structures, with hybrids only where the slab has a gap. A lower pose or path may exist, and only a few sorts of first reaction were searched.", "known_errors": "Such calculations failed our test of whether they predict a measured selectivity. A kinetic rule, which we fixed beforehand, turned their energies into a call of growth on one surface, on the other, or with no selectivity. It was right for 22 of 50 published cases (44%), where always saying “no selectivity” is right for 25. Of the 25 selective cases it got 6 and had 3 backwards, and it called 9 of the other 25 selective. Where all the functionals agreed it was right for 19 of 38. On 24 further cases it got 11, as does that same guess. This tests the slabs, the energies and that rule together, and says nothing of any one energy's accuracy. The simpler comparisons of rates that are given here weren't tested themselves, and neither they nor the methods' agreement should be read as a forecast of whether or where a film grows. Each surface is one small, ideal patch, which is taken to stay as it is. A rate is that of the most reactive site that was found, however scarce, so a face with few such sites can seem as reactive as one with many. Steps, grain boundaries, dirt, later reactions, the precursor's decomposition in the gas and the growth of nuclei are left out, so a ratio of first steps' rates isn't a film's selectivity. This method's transition states missed our check against measurements: r²SCAN+rVV10 put 18 of 19, mostly of small molecules on silicon and metals, lower against the gas than experiments do, and was off by 0.38 eV on average (76% of their mean size, or 3.7 decades in a rate at 250 °C), and rev-vdW-DF2 by 0.30 eV (59%). A second check judged r²SCAN+rVV10's mean errors by pass marks that we fixed beforehand. Its measurements are mostly of small molecules, and its desorptions mostly of weakly bound ones, near 200 K. The 55 free-energy barriers to desorption from metals were 22% off, mostly too high, which passes, but is no better than guessing one value for all (rev-vdW-DF2 was 30% off, mostly too low, and misses). Without Au and Ag r²SCAN+rVV10's error is 32%, which would miss. The 31 on bare oxides and graphite were 18% off, which passes (rev-vdW-DF2 was 29% off, and misses). The 20 prefactors of desorption were 1.5 decades off, mostly too high, which only just passes, but is no better than guessing one value for all. The 16 free-energy barriers to a first reaction on metals were 26% off, mostly too low, which misses (rev-vdW-DF2 was 26% off, mostly too low, and misses). The 14 free-energy barriers to a layer's decomposition on metals were 51% off, mostly too high, which misses, and is no better than guessing one value for all (rev-vdW-DF2 was 50% off, and misses). The worst was four times too high, in a perfect layer that left its fragments no free site, and 3 more layers gave no value. The 10 chances that a precursor reacts at a collision were 4.2 decades off, too high in 8, which misses, and is no better than guessing one value for all (rev-vdW-DF2 was 4.0 decades off, too high in 8, and misses). About half of those references are our estimates from the dose that saturates a face, whereas the calculation is for its best site. The 12 chances that H₂ or CH₄ reacts at a collision with a metal were 1.6 decades off, too high in 12, which passes (rev-vdW-DF2 was 1.0 decades off, too high in 10, and passes). The 43 full layers' densities were 27% off, which misses. On metals the outcome was right for 42 of 43 molecules that react on heating, and 18 of 27 that leave whole, which misses. Another 5 of its slowest cases hadn't ended. No rate was checked for a precursor of Mo, Ru or Hf, on a native oxide, or for any precursor on a layer. The SiO₂ slab isn't in its lowest form. The values here count from the slab as it was prepared, unless they say otherwise.", "definitions": "Energies are electronic ones, in eV, with no zero-point term. A binding energy, a top and a reaction energy count from the surface and the molecule apart, and are negative where they lie lower. A reaction's top is its highest saddle, or what stands in for one, and its products may lie higher still. Its barrier is that top above the whole molecule's bound state, as it's given. No barrier was searched between that state and the gas or a path's start, so the desorption barrier is taken as the binding's size. A reaction's values are those of the site where its path was followed, and its product may lie lower at another. A table of the fastest reaction's rates takes each method's own fastest at each temperature. A star marks what is bound to the surface, and ·H a molecule or ligand that has taken up a hydrogen.", "rates": {"about": "Rates are by transition-state theory, from each named method's energies on r²SCAN+rVV10's structures, with a value for each temperature. The spread is the range of the methods' logarithms. rev-vdW-DF2 and optB88-vdW are close kin, so their agreement shows little. Gases are ideal, with their translation, rigid rotation, symmetry number and spin. Calculated vibrations are r²SCAN+rVV10's harmonic ones, of the whole molecule and of the surface's light atoms that it engages. A small imaginary one counts as real, and any under 50 cm⁻¹ is raised to that. Every site is taken to cover 0.2 nm², to match the calculated one, to ignore its neighbours and to trap each molecule that strikes it while it's empty. Desorption follows from that by detailed balance. “At once” marks a constant over kT/h, about 10¹³ s⁻¹, where this theory fails and no spread is given. A reaction's rate is how fast an unreacted site is converted for good, if that were its only reaction. A product can fall back until its by-product leaves, or until a further step uses it up, which is assumed to take a second. Only the time that a site spends unreacted is counted, so a rate can exceed that step's. A reaction with no barrier, whose product lies below the bound molecule, is taken straight from the gas, with no wait as that molecule, so its rate is an upper limit. The rate includes the wait for a molecule, so it can't exceed the collisions, and methods that all reach that limit may still differ on the barrier. Tunnelling, other conformers and a weakly bound molecule's free gliding are left out, so the spread isn't the whole error. These are single steps on an ideal face, and not rates of growth.", "celsius": [150, 250, 350], "pressures_Pa": {"precursor": 10}}, "surfaces": {"F-covered TiN": {"is": "TiN(111), with a full layer of F in the places of the next N", "note": "The full, ordered layer is an idealised ending.", "work_function_eV": {"r²SCAN+rVV10": 4.31}}, "SiO₂": {"is": "amorphous SiO₂ with 4.1 OH per nm²", "note": "This is one patch of 1.5 nm² of one glass, whose sites differ from each other and from other patches'. It has strained small rings, and hollows about 5 Å deep.", "slab's_band_edges_from_the_vacuum_eV": {"r²SCAN+rVV10": {"highest_filled": -8.15, "lowest_empty": -1.93}, "HSE06-D3(BJ)": {"highest_filled": -9.09, "lowest_empty": -1.75}}}}, "precursor_on_the_clean_surfaces": {"F-covered TiN": {"cell": "0.93 nm², 108 atoms before the gas, 3×3 k-points and 570 eV", "doubts": ["Some of these results are doubtful; see the notes after them."], "whole_molecule": {"held_by": "no bond or hydrogen bond, going by distances", "shortest_distances_Å": {"its H to the face's Ti": 3.17}, "bader_charge_of_the_bound_molecule_e": 0.07, "binding_energy_eV": {"r²SCAN+rVV10": -0.98, "rev-vdW-DF2": -0.83, "optB88-vdW": -1.29, "spread": "0.46 eV (47%)"}, "vibrations": "calculated", "desorption": {"log10_prefactor_per_second_at_250_C": 19.4, "log10_rate_constant_per_second": {"r²SCAN+rVV10": [8.9, 11.0, 12.3], "rev-vdW-DF2": [10.7, 12.4, "at once"], "optB88-vdW": [5.3, 8.0, 9.8], "spread": [5.4, 4.4, null]}}}, "fastest_reaction_by_r²SCAN+rVV10_at_250_C": {"equation": "F* + Hf(NEtMe)₄ → NEtMe* + HfF(NEtMe)₃", "doubts": ["Some of these results are doubtful; see the notes after them."], "sort": "a swap of its NEtMe for the face's F", "lengths_at_its_top_Å": {"Hf–N, parting": 3.29, "Hf–F, forming": 2.05, "N–Ti, forming": 2.07}, "barrier_eV": {"r²SCAN+rVV10": 1.87, "rev-vdW-DF2": 2.14, "optB88-vdW": 2.04, "spread": "0.27 eV (14%)"}, "top_eV": {"r²SCAN+rVV10": 0.88, "rev-vdW-DF2": 1.31, "optB88-vdW": 0.75, "spread": "0.56 eV (64%)"}, "reaction_energy_with_the_by_product_in_the_gas_eV": {"r²SCAN+rVV10": 0.41, "rev-vdW-DF2": 0.56, "optB88-vdW": 0.49, "spread": "0.15 eV (37%)"}, "desorption_barrier_of_the_by_product_eV": {"r²SCAN+rVV10": 0.8, "rev-vdW-DF2": 0.65, "optB88-vdW": 1.12, "spread": "0.47 eV (59%)"}, "vibrations": "calculated", "log10_prefactor_per_second_at_250_C": 9.9, "notes_on_the_results": {"doubts": ["A stretch of its way has no located saddle, and a higher one may lie there.", "On its path the molecule comes near its periodic image, so the values include that contact."]}}, "log10_rate_of_the_fastest_reaction_per_site_per_second": {"r²SCAN+rVV10": [-17.6, -15.4, -13.8], "rev-vdW-DF2": [-22.7, -19.5, -17.3], "optB88-vdW": [-16.1, -14.1, -12.8], "spread": [6.6, 5.4, 4.5]}, "notes_on_the_results": {"doubts": ["The bound molecule comes within 2.5 Å of its periodic image, so its energy includes that contact."]}}, "SiO₂": {"cell": "1.45 nm², 101 atoms before the gas, 1×1 k-points and 540 eV", "whole_molecule": {"held_by": "1 bond between its N and the face's Si, 1 bond between its Hf and the face's O and 1 hydrogen bond between its N and the face's H", "shortest_distances_Å": {"its N to the face's Si": 1.88, "its Hf to the face's O": 2.26, "its N to the face's H": 1.71}, "its_most_stretched_bond": "Hf–N, by 10%", "bader_charge_of_the_bound_molecule_e": 0.15, "binding_energy_eV": {"r²SCAN+rVV10": -1.71, "rev-vdW-DF2": -1.52, "optB88-vdW": -1.96, "HSE06-D3(BJ)": -1.72, "ωB97M-V": -1.78, "spread": "0.44 eV (26%)"}, "vibrations": "calculated", "desorption": {"log10_prefactor_per_second_at_250_C": 22.7, "log10_rate_constant_per_second": {"r²SCAN+rVV10": [4.2, 7.7, 10.1], "rev-vdW-DF2": [6.4, 9.5, 11.6], "optB88-vdW": [1.2, 5.3, 8.1], "HSE06-D3(BJ)": [4.0, 7.6, 10.0], "ωB97M-V": [3.2, 7.0, 9.5], "spread": [5.2, 4.2, 3.5]}}}, "fastest_reaction_by_r²SCAN+rVV10_at_250_C": {"equation": "O–H* + Hf(NEtMe)₄ → O–Hf(NEtMe)₃* + HNEtMe, with further changes of bonds", "doubts": ["Some of these results are doubtful; see the notes after them."], "sort": "exchange of its NEtMe with the face's O–H", "reaction_energy_with_the_by_product_in_the_gas_eV": {"r²SCAN+rVV10": -2.05, "rev-vdW-DF2": -2.0, "optB88-vdW": -2.23, "HSE06-D3(BJ)": -2.17, "ωB97M-V": -2.01, "spread": "0.23 eV (11%)"}, "desorption_barrier_of_the_by_product_eV": {"r²SCAN+rVV10": 1.4, "rev-vdW-DF2": 1.27, "optB88-vdW": 1.49, "HSE06-D3(BJ)": 1.35, "ωB97M-V": 1.51, "spread": "0.24 eV (17%)"}, "vibrations": "calculated", "notes_on_the_results": {"doubts": ["No barrier was found on the path to its product, so its rate is an upper limit.", "Bonds other than its own changed too, and the energies include that."]}}, "log10_rate_of_the_fastest_reaction_per_site_per_second": {"r²SCAN+rVV10": [4.1, 4.1, 4.0], "rev-vdW-DF2": [4.1, 4.1, 4.0], "optB88-vdW": [4.1, 4.1, 4.0], "HSE06-D3(BJ)": [4.1, 4.1, 4.0], "ωB97M-V": [4.1, 4.1, 4.0], "spread": [0.0, 0.0, 0.0]}}}, "comparison": {"about": "These are calculated steps on ideal slabs, and no forecast of whether or where a film grows, even where the methods agree. A rule that we built on such steps called 22 of 50 published cases of selective deposition rightly (44%), where always saying “no selectivity” gets 25. What follows comes from the same states as the rates above. The precursor's uptake is how often an empty site gains it for at least a second. Where the bound molecule stays that long, every collision is assumed to count, less any that a calculated saddle before that state turns back. Otherwise it's the collisions times the chance of its likeliest reaction that leaves its central atom there. It has a range where a product can fall back or carry that atom off, or where the whole molecule, if it ignored its neighbours, would fill most sites but leaves within a second, as the further step that uses that state up takes a second or no time. Where r²SCAN+rVV10 has a by-product leave within that second, its calculated exit is the further step, and gives no range.", "at_250_C": "By r²SCAN+rVV10, on F-covered TiN the precursor soon desorbs, and has no reaction, as far as our few DFT runs show, that leaves its central atom there. On SiO₂ the precursor is taken up by reacting (O–H* + Hf(NEtMe)₄ → O–Hf(NEtMe)₃* + HNEtMe, with further changes of bonds), at about 10^4 s⁻¹. On SiO₂ DFT didn't search for a barrier on the way to that path's start, so the rate may be too high."}, "run_times": {"about": "Measured hours of all the calculations that this pair draws on, most of which other records share. A card is a GPU.", "programs": ["dft", "dft", "PET-MAD-S 1.6.0", "dft-python", "simple-dftd3 1.7"], "r²SCAN+rVV10": {"core_hours": 868.66}, "rev-vdW-DF2": {"core_hours": 23.91}, "optB88-vdW": {"core_hours": 41.58}, "HSE06-D3(BJ)": {"core_hours": 1.03, "card_hours": 0.02}, "ωB97M-V": {"core_hours": 5.09, "card_hours": 0.04}, "searches, and other runs": {"core_hours": 145.18, "card_hours": 0.05}}}